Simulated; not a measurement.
{"material": "amorphous Sb₅₄Te₄₆", "family": "selector and phase-change alloys", "design": {"base": "Te", "second": "Sb", "second_percent": 54, "third": null, "third_percent": 0, "fourth": null, "fourth_percent": 0}, "nominal_atomic_percent": {"Sb": 54.0, "Te": 46.0}, "method": "One cell of this glass, which learned potentials quenched from the melt and DFT then relaxed. One cell's values scatter about the glass's. The melts were cooled under a load, which was chosen to bring six trial glasses near their measured densities. So fast a quench leaves more disorder than a real glass has, and the composition may really crystallise or unmix. The cells were relaxed in r²SCAN+rVV10 at one k-point, without spin, first by VASP and then more tightly by our DFT code, which moved this cell's atoms by up to 0.07 Å. The density, the neighbours, the spectrum and HSE06's levels are our DFT code's, of the cells as it left them. The moduli, the formation energy and any dielectric constant are VASP's, of the cells as VASP had left them. A cell counts as relaxed if no force is over 0.15 eV/Å. A learned potential proposes how the ions follow a strain or a field, and directions in which it slides are pinned. That can leave one cell's modulus a fifth too high. The moduli are Voigt's averages, an upper bound. Neighbours are counted within 0.4 Å of the sum of their covalent radii but not across four-membered rings, and their means are over the atoms. The mean bond length averages each kind of bond's median. The formation energy is from the elements' crystals and molecules, whose runs had their own cutoff and k-meshes, with no correction. The electrons' responses are plain r²SCAN's. The spectrum is our DFT code's, of independent electrons on a 2×2×2 mesh, with the empty bands raised by HSE06's shift. Tauc's line is fitted where α is 100,000 to 400,000 per cm. The index is at 1550 nm, from that spectrum alone. The index leaves out the defects' absorption, below the Tauc gap or under 0.25 eV in r²SCAN. A nearly gapless cell's index can be a fifth from the others'. In plain r²SCAN this cell's gap is 0.59 eV at Γ, but 0.37 eV on the spectrum's mesh, so a gap at Γ overstates its band gap.", "check_against_measurements": {"summary": "Against measurements on chalcogenide films and glasses, this method's mean error, and its root-mean-square error in a change, were: density 3% low and 4% (32 cases, and 1 with no value); Young's modulus 14% low and 20% (32 cases); index 7% high and 11% (18 cases); dielectric constant κ 4% high and 24% (8 cases, and 2 with no value); Tauc gap 22% low and 29% (27 cases). Over amorphous materials of all sorts, they were 1% high and 2% for 50 bond lengths, and 1% high and 13% for 53 coordination numbers. Between like materials the Tauc gap did no better than predicting no change. There were too few cases to judge dielectric constant κ. No formation energy or thermal conductivity was compared. The check didn't have our DFT code's relaxation, spectra and levels, so the errors with those are untested.", "properties": {"density": {"bar": "met", "least_change_taken_as_resolved": "10%"}, "Young's modulus": {"bar": "missed, with an error in a change of 20%, against a bar of 13% and 44% for predicting no change", "least_change_taken_as_resolved": "22%"}, "refractive index": {"bar": "missed, with an error in a change of 11%, against a bar of 3.5% and 22% for predicting no change", "least_change_taken_as_resolved": "13%"}, "mean bond length": {"bar": "missed, with an error in a change of 2.7% among films, against a bar of 2% and 22% for predicting no change", "least_change_taken_as_resolved": "4%"}, "mean coordination number": {"bar": "missed, with an error in a change of 13% (15% among films), against a bar of 10% and 69% for predicting no change", "least_change_taken_as_resolved": "17%"}}, "failed": {"Tauc gap, between like materials": "an error in a change of 29%, against a bar of 9% and 24% for predicting no change"}}, "atoms_in_the_cell": {"Sb": 54, "Te": 46}, "density_g_per_cm3": 5.884, "youngs_modulus_gpa": null, "mean_coordination": 2.8, "mean_bond_length_angstrom": 2.887, "formation_energy_ev_per_atom": 0.029, "refractive_index": 5.165, "tauc_gap_ev": 0.594, "bulk_modulus_gpa": null, "shear_modulus_gpa": null, "hse06_gap_between_levels_at_gamma_ev": 0.784, "failures": ["It gave no response to a field. The electrons didn't reach self-consistency."], "structure_from_the_learned_potential": {"cubic_cell_side_angstrom": 14.897, "positions_angstrom": {"Sb": [[0.648, 13.37, 10.299], [12.405, 9.346, 14.488], [7.466, 11.166, 10.283], [4.389, 4.947, 2.904], [13.399, 11.487, 10.661], [6.157, 6.787, 5.877], [4.809, 2.37, 8.243], [1.649, 9.205, 9.861], [9.347, 5.19, 10.686], [14.25, 7.181, 1.053], [5.797, 10.848, 6.155], [4.592, 2.248, 1.776], [3.735, 3.837, 11.94], [0.736, 2.379, 9.159], [1.664, 10.006, 13.174], [9.024, 4.17, 4.09], [14.844, 14.846, 7.723], [0.453, 1.159, 12.957], [6.928, 9.139, 2.393], [9.243, 13.316, 11.11], [13.376, 11.604, 3.266], [2.343, 2.723, 6.833], [7.045, 8.808, 7.802], [1.788, 7.776, 2.479], [5.493, 0.705, 4.672], [8.868, 9.334, 12.105], [2.727, 5.535, 6.502], [8.456, 7.434, 4.24], [8.593, 13.226, 6.905], [8.199, 11.424, 4.617], [7.118, 6.567, 14.028], [1.41, 6.257, 10.145], [1.913, 13.791, 2.421], [12.505, 13.803, 14.464], [12.052, 0.351, 8.349], [11.644, 6.505, 9.433], [1.388, 11.152, 6.439], [11.572, 14.589, 5.556], [10.251, 5.932, 6.847], [9.607, 11.631, 1.223], [7.872, 2.839, 0.392], [6.364, 0.679, 12.316], [6.004, 13.094, 8.255], [3.972, 14.762, 6.965], [0.236, 6.5, 7.529], [11.203, 12.588, 9.01], [11.423, 2.394, 13.339], [5.116, 11.706, 11.929], [5.156, 8.506, 0.015], [10.984, 5.742, 2.584], [5.272, 11.824, 1.829], [13.475, 3.735, 4.962], [0.75, 7.24, 13.43], [14.778, 4.299, 0.844]], "Te": [[13.051, 14.855, 11.648], [4.065, 5.809, 9.301], [14.536, 0.68, 0.697], [14.148, 9.885, 8.392], [6.525, 3.534, 12.162], [3.508, 1.323, 10.59], [12.546, 6.586, 4.82], [14.183, 0.628, 4.836], [4.675, 8.692, 4.278], [13.77, 4.083, 13.038], [11.348, 9.736, 2.615], [13.384, 8.178, 11.977], [9.076, 1.773, 2.651], [11.271, 13.716, 2.233], [7.012, 7.365, 11.227], [7.608, 0.452, 9.755], [8.708, 0.381, 13.962], [10.754, 11.532, 13.346], [2.99, 8.94, 7.333], [2.571, 10.335, 0.953], [10.901, 3.023, 6.038], [13.643, 4.1, 8.001], [9.908, 4.599, 14.311], [2.9, 2.575, 14.414], [2.37, 1.52, 3.408], [2.902, 12.11, 9.154], [14.258, 11.537, 0.012], [5.577, 3.504, 5.29], [7.993, 0.908, 6.077], [6.769, 11.352, 14.217], [7.373, 13.461, 2.83], [10.591, 9.144, 9.815], [3.448, 6.225, 0.281], [0.102, 9.379, 4.471], [12.376, 11.893, 5.937], [10.663, 2.646, 10.656], [1.948, 13.548, 12.784], [9.555, 8.976, 6.516], [7.132, 5.465, 2.052], [7.941, 4.741, 8.272], [4.137, 9.006, 11.963], [12.442, 3.319, 2.121], [1.4, 5.1, 3.824], [3.476, 12.365, 4.424], [4.012, 14.059, 0.545], [9.134, 8.241, 0.251]]}}, "structure_relaxed_by_dft": {"cubic_cell_side_angstrom": 15.201, "positions_angstrom": {"Sb": [[0.548, 13.847, 10.488], [12.727, 9.211, 14.819], [7.736, 11.275, 10.692], [4.583, 4.747, 3.152], [13.636, 11.866, 10.797], [6.11, 7.045, 5.873], [4.767, 2.523, 8.418], [1.608, 9.475, 10.11], [9.674, 5.383, 10.88], [14.708, 7.211, 1.038], [5.988, 11.082, 6.349], [4.525, 2.116, 1.758], [3.769, 4.091, 12.006], [0.543, 2.6, 9.243], [1.739, 10.096, 13.615], [9.246, 4.198, 4.079], [14.848, 0.144, 7.897], [0.617, 1.218, 13.311], [7.09, 9.387, 2.409], [9.517, 13.475, 11.47], [13.702, 11.654, 3.455], [2.298, 2.831, 7.001], [7.295, 8.874, 7.821], [1.875, 7.767, 2.631], [5.67, 0.658, 4.855], [9.275, 9.44, 12.326], [2.643, 5.619, 6.542], [8.356, 7.414, 4.087], [8.653, 13.476, 7.126], [8.33, 11.697, 4.774], [7.415, 6.604, 14.342], [1.291, 6.493, 10.26], [1.855, 14.046, 2.699], [13.568, 13.605, 14.56], [11.987, 0.341, 8.338], [11.865, 6.78, 9.47], [1.39, 11.485, 6.656], [11.83, 14.771, 5.529], [10.394, 6.123, 6.967], [10.058, 11.924, 0.986], [8.03, 2.935, 0.315], [6.373, 0.828, 12.535], [6.168, 13.501, 8.67], [4.226, 15.117, 7.282], [0.233, 6.701, 7.611], [11.364, 12.842, 9.23], [11.645, 2.473, 13.517], [5.329, 11.949, 12.251], [5.237, 8.623, 0.117], [11.194, 5.796, 2.537], [5.524, 12.232, 1.803], [13.606, 3.839, 4.999], [0.988, 7.27, 13.75], [14.966, 4.311, 0.79]], "Te": [[13.148, 0.234, 12.201], [3.992, 5.934, 9.632], [14.938, 0.614, 0.722], [14.412, 10.177, 8.671], [6.571, 3.646, 12.216], [3.459, 1.525, 10.768], [12.745, 6.65, 4.804], [14.443, 0.642, 5.044], [4.761, 9.173, 4.532], [13.947, 4.22, 13.333], [11.492, 10.043, 2.666], [13.88, 8.29, 12.366], [9.306, 1.845, 2.537], [11.646, 14.224, 1.392], [7.275, 7.469, 11.662], [7.799, 0.296, 10.082], [8.789, 0.568, 14.062], [11.314, 11.564, 13.57], [2.919, 9.218, 7.559], [3.048, 10.328, 0.938], [11.11, 2.934, 5.971], [13.865, 4.324, 7.955], [9.943, 4.837, 14.525], [2.937, 2.768, 14.69], [2.426, 1.534, 3.512], [2.678, 12.485, 9.34], [14.784, 10.946, 0.511], [5.772, 3.445, 5.472], [8.195, 0.828, 6.157], [6.969, 11.928, 14.544], [7.648, 13.754, 2.973], [10.806, 9.362, 9.938], [3.609, 6.373, 0.502], [0.103, 9.612, 4.592], [12.629, 12.098, 6.093], [10.989, 2.841, 10.826], [1.645, 13.712, 13.08], [9.74, 8.973, 6.414], [7.179, 5.422, 2.121], [8.16, 5.033, 8.523], [4.283, 9.302, 12.249], [12.608, 3.366, 2.034], [1.426, 5.163, 3.931], [3.425, 12.698, 4.708], [3.818, 14.194, 0.662], [9.106, 8.486, 0.446]]}}, "structure_as_vasp_had_left_it": {"cubic_cell_side_angstrom": 15.203, "positions_angstrom": {"Sb": [[0.504, 13.81, 10.499], [12.702, 9.191, 14.828], [7.737, 11.263, 10.689], [4.573, 4.764, 3.149], [13.601, 11.812, 10.794], [6.124, 7.041, 5.878], [4.805, 2.492, 8.433], [1.617, 9.478, 10.11], [9.68, 5.402, 10.872], [14.703, 7.226, 1.048], [6.0, 11.093, 6.337], [4.526, 2.124, 1.747], [3.773, 4.051, 12.033], [0.585, 2.582, 9.277], [1.722, 10.106, 13.61], [9.244, 4.207, 4.085], [14.886, 0.128, 7.921], [0.561, 1.243, 13.282], [7.087, 9.403, 2.414], [9.519, 13.469, 11.479], [13.699, 11.675, 3.433], [2.329, 2.817, 7.015], [7.308, 8.888, 7.825], [1.868, 7.798, 2.646], [5.685, 0.665, 4.834], [9.282, 9.416, 12.322], [2.691, 5.617, 6.586], [8.374, 7.429, 4.085], [8.663, 13.469, 7.11], [8.342, 11.687, 4.736], [7.379, 6.616, 14.348], [1.304, 6.496, 10.282], [1.829, 14.067, 2.681], [13.56, 13.6, 14.547], [12.016, 0.349, 8.364], [11.881, 6.773, 9.439], [1.407, 11.496, 6.664], [11.845, 14.809, 5.541], [10.396, 6.113, 6.935], [10.039, 11.925, 0.985], [8.049, 2.938, 0.324], [6.391, 0.801, 12.553], [6.174, 13.478, 8.656], [4.232, 15.103, 7.258], [0.253, 6.693, 7.618], [11.349, 12.838, 9.213], [11.619, 2.478, 13.543], [5.315, 11.947, 12.24], [5.226, 8.634, 0.109], [11.202, 5.813, 2.545], [5.492, 12.234, 1.806], [13.626, 3.851, 5.01], [0.983, 7.268, 13.755], [14.986, 4.318, 0.815]], "Te": [[13.139, 0.23, 12.179], [4.004, 5.936, 9.631], [14.918, 0.621, 0.707], [14.421, 10.161, 8.649], [6.579, 3.628, 12.253], [3.487, 1.48, 10.782], [12.742, 6.676, 4.824], [14.46, 0.684, 5.058], [4.762, 9.167, 4.529], [13.97, 4.19, 13.349], [11.489, 10.042, 2.667], [13.853, 8.256, 12.372], [9.331, 1.841, 2.551], [11.653, 14.211, 1.41], [7.254, 7.463, 11.652], [7.795, 0.287, 10.079], [8.83, 0.558, 14.067], [11.296, 11.562, 13.563], [2.943, 9.221, 7.561], [3.007, 10.348, 0.949], [11.112, 2.981, 6.017], [13.9, 4.306, 7.983], [9.967, 4.84, 14.538], [2.907, 2.78, 14.69], [2.413, 1.557, 3.493], [2.682, 12.501, 9.351], [14.765, 10.95, 0.495], [5.773, 3.456, 5.478], [8.207, 0.833, 6.153], [6.949, 11.949, 14.542], [7.634, 13.765, 2.954], [10.799, 9.356, 9.913], [3.603, 6.378, 0.493], [0.103, 9.629, 4.583], [12.652, 12.13, 6.089], [10.995, 2.856, 10.838], [1.618, 13.716, 13.088], [9.746, 9.0, 6.391], [7.187, 5.42, 2.111], [8.156, 5.025, 8.521], [4.272, 9.289, 12.266], [12.619, 3.37, 2.055], [1.437, 5.176, 3.958], [3.422, 12.712, 4.685], [3.8, 14.207, 0.644], [9.097, 8.497, 0.43]]}}, "notes_on_the_results": {"why_null": "Values of youngs_modulus_gpa, bulk_modulus_gpa and shear_modulus_gpa that aren't known to be sound are left out."}, "run_times": ["melt and quench on a learned NEP in LAMMPS, and an anneal on PET-MAD-S 1.6, 6 runs (100 atoms): 1,356 to 1,401 s each on 4 vCPUs (AMD EPYC).", "r²SCAN+rVV10 relaxation in our DFT code, 6 runs (100 atoms): 61 to 158 s each on 8 vCPUs (AMD EPYC).", "r²SCAN optical spectrum and HSE06 levels in our DFT code, 6 runs (100 atoms): 124 to 224 s each on 16 vCPUs (AMD EPYC)."]}